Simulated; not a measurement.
{"series": "on bare Al(111): AlMe₃ monomer loses one Me after another, the first as it arrives from the gas", "what_changes": "the number of ligands already lost", "about": "These values are gathered from the members' own records, and the series may have further members that aren't given here. A pair of members is compared in the methods that have both. The methods disagree on it if two put it in opposite orders, each by more than any stated margin, and it's otherwise too close to tell if one is within that margin. Signs are counted likewise. A percentage is null where the mean size is within the margin. Agreement between methods doesn't show that they're right.", "quantities": [{"quantity": "the barrier from the lowest earlier minimum on the surface to the saddle, in eV", "methods_and_checks": [{"for": ["0"], "about": "Plane-wave PAW DFT on slabs in the DFT code, with no zero-point terms. A learned potential proposed the structures, r²SCAN+rVV10 converged them, and any other method is a single point on those. This sort of step missed our check against measurements. Against 10 barriers from the gas to the dissociation of H₂, CH₄ and NH₃ on elemental metals, derived from experiments, r²SCAN+rVV10 was off by 0.34 eV on average (55% of their mean size), and too low in 9. Of 24 differences over 0.3 eV between those cases, r²SCAN+rVV10 had the right sign in 24, and was off by 0.26 eV (35%) on average. Most of the references are for a rigid face, where ours relaxes. That of H₂ on Ru is on the way in from the gas, where ours is a later saddle. No precursor was checked. RPBE has no dispersion term, so can put a state that dispersion binds, as it does a large adsorbed molecule, far too high. The methods' agreement is therefore also counted without it."}, {"for": ["1"], "about": "Plane-wave PAW DFT on slabs in the DFT code, with no zero-point terms. A learned potential proposed the structures, r²SCAN+rVV10 converged them, and any other method is a single point on those. This sort of step hasn't been checked against measurements. Where 17 of our saddles' energies from the gas were set against experiments, mostly for small molecules on silicon and metals, r²SCAN+rVV10 was off by 0.38 eV on average (70% of their mean size), and too low in 16. On the same structures the error was 0.30 eV (55%) in rev-vdW-DF2, 0.28 eV (51%) in RPBE. RPBE has no dispersion term, so can put a state that dispersion binds, as it does a large adsorbed molecule, far too high. The methods' agreement is therefore also counted without it."}], "members": [{"member": "0", "r²SCAN+rVV10": 0.24, "rev-vdW-DF2": 0.18, "RPBE": 0.19}, {"member": "1", "r²SCAN+rVV10": 0.29, "rev-vdW-DF2": 0.28, "RPBE": 0.37}], "agreement": {"margin": 0.03, "all methods but RPBE": {"on_each_member's_sign": {"agree": 2, "disagree": 0}, "on_each_pair's_order": {"agree": 1, "disagree": 0}}, "all methods": {"on_each_member's_sign": {"agree": 2, "disagree": 0}, "on_each_pair's_order": {"agree": 1, "disagree": 0}}, "rev-vdW-DF2 against r²SCAN+rVV10": {"on_each_member's_sign": {"agree": 2, "disagree": 0}, "on_each_pair's_order": {"agree": 1, "disagree": 0}, "mean_difference": -0.035, "mean_absolute_difference_as_percent_of_the_mean_size": 13.2, "mean_absolute_difference_in_changes_between_members_as_percent_of_their_mean_size": 100.0}, "RPBE against r²SCAN+rVV10": {"on_each_member's_sign": {"agree": 2, "disagree": 0}, "on_each_pair's_order": {"agree": 1, "disagree": 0}, "mean_difference": 0.015, "mean_absolute_difference_as_percent_of_the_mean_size": 24.5, "mean_absolute_difference_in_changes_between_members_as_percent_of_their_mean_size": 260.0}}}, {"quantity": "the largest rise on the whole way from the reactants to the products, any desorption included, in eV", "methods_and_checks": [{"for": ["0"], "about": "Plane-wave PAW DFT on slabs in the DFT code, with no zero-point terms. A learned potential proposed the structures, r²SCAN+rVV10 converged them, and any other method is a single point on those. This sort of step missed our check against measurements. Against 10 barriers from the gas to the dissociation of H₂, CH₄ and NH₃ on elemental metals, derived from experiments, r²SCAN+rVV10 was off by 0.34 eV on average (55% of their mean size), and too low in 9. Of 24 differences over 0.3 eV between those cases, r²SCAN+rVV10 had the right sign in 24, and was off by 0.26 eV (35%) on average. Most of the references are for a rigid face, where ours relaxes. That of H₂ on Ru is on the way in from the gas, where ours is a later saddle. No precursor was checked. RPBE has no dispersion term, so can put a state that dispersion binds, as it does a large adsorbed molecule, far too high. The methods' agreement is therefore also counted without it."}, {"for": ["1"], "about": "Plane-wave PAW DFT on slabs in the DFT code, with no zero-point terms. A learned potential proposed the structures, r²SCAN+rVV10 converged them, and any other method is a single point on those. This sort of step hasn't been checked against measurements. Where 17 of our saddles' energies from the gas were set against experiments, mostly for small molecules on silicon and metals, r²SCAN+rVV10 was off by 0.38 eV on average (70% of their mean size), and too low in 16. On the same structures the error was 0.30 eV (55%) in rev-vdW-DF2, 0.28 eV (51%) in RPBE. RPBE has no dispersion term, so can put a state that dispersion binds, as it does a large adsorbed molecule, far too high. The methods' agreement is therefore also counted without it."}], "members": [{"member": "0", "r²SCAN+rVV10": 0.24, "rev-vdW-DF2": 0.18, "RPBE": 0.35}, {"member": "1", "r²SCAN+rVV10": 0.29, "rev-vdW-DF2": 0.28, "RPBE": 0.37}], "agreement": {"margin": 0.03, "all methods but RPBE": {"on_each_member's_sign": {"agree": 2, "disagree": 0}, "on_each_pair's_order": {"agree": 1, "disagree": 0}}, "all methods": {"on_each_member's_sign": {"agree": 2, "disagree": 0}, "on_each_pair's_order": {"agree": 0, "disagree": 0, "too_close_to_tell": 1}}, "rev-vdW-DF2 against r²SCAN+rVV10": {"on_each_member's_sign": {"agree": 2, "disagree": 0}, "on_each_pair's_order": {"agree": 1, "disagree": 0}, "mean_difference": -0.035, "mean_absolute_difference_as_percent_of_the_mean_size": 13.2, "mean_absolute_difference_in_changes_between_members_as_percent_of_their_mean_size": 100.0}, "RPBE against r²SCAN+rVV10": {"on_each_member's_sign": {"agree": 2, "disagree": 0}, "on_each_pair's_order": {"agree": 0, "disagree": 0, "too_close_to_tell": 1}, "mean_difference": 0.095, "mean_absolute_difference_as_percent_of_the_mean_size": 35.8, "mean_absolute_difference_in_changes_between_members_as_percent_of_their_mean_size": 60.0}}}, {"quantity": "the reaction energy, in eV", "methods_and_checks": [{"for": ["0"], "about": "Plane-wave PAW DFT on slabs in the DFT code, with no zero-point terms. A learned potential proposed the structures, r²SCAN+rVV10 converged them, and any other method is a single point on those. This sort of step missed our check against measurements. Against 10 barriers from the gas to the dissociation of H₂, CH₄ and NH₃ on elemental metals, derived from experiments, r²SCAN+rVV10 was off by 0.34 eV on average (55% of their mean size), and too low in 9. Of 24 differences over 0.3 eV between those cases, r²SCAN+rVV10 had the right sign in 24, and was off by 0.26 eV (35%) on average. Most of the references are for a rigid face, where ours relaxes. That of H₂ on Ru is on the way in from the gas, where ours is a later saddle. No precursor was checked. RPBE has no dispersion term, so can put a state that dispersion binds, as it does a large adsorbed molecule, far too high. The methods' agreement is therefore also counted without it."}, {"for": ["1"], "about": "Plane-wave PAW DFT on slabs in the DFT code, with no zero-point terms. A learned potential proposed the structures, r²SCAN+rVV10 converged them, and any other method is a single point on those. This sort of step hasn't been checked against measurements. Where 17 of our saddles' energies from the gas were set against experiments, mostly for small molecules on silicon and metals, r²SCAN+rVV10 was off by 0.38 eV on average (70% of their mean size), and too low in 16. On the same structures the error was 0.30 eV (55%) in rev-vdW-DF2, 0.28 eV (51%) in RPBE. RPBE has no dispersion term, so can put a state that dispersion binds, as it does a large adsorbed molecule, far too high. The methods' agreement is therefore also counted without it."}], "members": [{"member": "0", "r²SCAN+rVV10": -0.49, "rev-vdW-DF2": -0.53, "RPBE": 0.28}, {"member": "1", "r²SCAN+rVV10": 0.17, "rev-vdW-DF2": 0.14, "RPBE": 0.21}], "agreement": {"margin": 0.03, "all methods but RPBE": {"on_each_member's_sign": {"agree": 2, "disagree": 0}, "on_each_pair's_order": {"agree": 1, "disagree": 0}}, "all methods": {"on_each_member's_sign": {"agree": 1, "disagree": 1}, "on_each_pair's_order": {"agree": 0, "disagree": 1}}, "rev-vdW-DF2 against r²SCAN+rVV10": {"on_each_member's_sign": {"agree": 2, "disagree": 0}, "on_each_pair's_order": {"agree": 1, "disagree": 0}, "mean_difference": -0.035, "mean_absolute_difference_as_percent_of_the_mean_size": 10.6, "mean_absolute_difference_in_changes_between_members_as_percent_of_their_mean_size": 1.5}, "RPBE against r²SCAN+rVV10": {"on_each_member's_sign": {"agree": 1, "disagree": 1}, "on_each_pair's_order": {"agree": 0, "disagree": 1}, "mean_difference": 0.405, "mean_absolute_difference_as_percent_of_the_mean_size": 122.7, "mean_absolute_difference_in_changes_between_members_as_percent_of_their_mean_size": 110.6}}}]}